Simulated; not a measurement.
{"formula": "BaGeSi3O9", "space_group": "P-6c2", "property": "point defect", "of": {"defect": "interstitial H"}, "method": {"name": "HSE06 supercell at one k-point, with the atoms held where r²SCAN left them after a search in PBEsol, and corrected for its size", "program": "VASP 6.6.1, with our DFT code for the band gap and the permittivities, and pydefect 0.10.1 for the correction", "known_error": "Hydrogen's levels were 0.09 eV from measured ones on average in eight semiconductors, though in wide gaps it came out deep where a shallow state is also seen."}, "notes": ["Charges from +1 to −1 were calculated, in a supercell of 84 atoms whose images lie 9.6 Å apart. There, at one mean-value k-point, away from Γ, VASP relaxed twelve defect structures with PBEsol, and then, with r²SCAN, the best at each charge that the defect held. A relaxation stops, often at its first step in the second functional, once it is predicted to gain under 4 meV more in the first or 8 meV in the second, and that gain is counted. One that runs out of steps may have up to 50 meV left. The size correction (after Kumagai and Oba) uses a static permittivity of 7.6 to 8.5 by axis.", "Only its likeliest places were calculated, so a lower one may have been missed. Only the nearest neighbours are listed, so longer bonds may be left out.", "The remaining notes are on the crystal's structure and ground state.", "The gap in r²SCAN is typically 20 to 30% too narrow, by our tests."], "caution": "Some of these results are doubtful; see the notes after them.", "structure": {"cell": {"a": 6.599, "c": 9.572}, "sites": [["Ba", "2a", 0, 0, 0], ["Ge", "2c", "1/3", "2/3", 0], ["Si", "6k", 0.4529, 0.039, 0.25], ["O", "6k", 0.4075, 0.2635, 0.25], ["O", "12l", 0.1013, 0.4281, 0.1097]], "relaxed_in": "r²SCAN", "starting_structure": "a calculated one from the Materials Cloud three-dimensional crystals database, as copied in the data set Massive Atomic Diversity"}, "values": {"host_band_gap_eV": 6.0, "stable_charges": [1, -1], "transition_levels": [{"charges": "+1/-1", "above_valence_band_eV": 4.36, "below_conduction_band_eV": 1.64}]}, "ground_state": {"method": "r²SCAN", "program": "our DFT code", "energy_above_hull_meV_per_atom": 0, "magnetic_order": "none"}, "notes_on_the_results": {"notes": ["VASP then ran HSE06 on three of the defect's structures and on the perfect cell, with the atoms held. Those are the states that were stable in r²SCAN or might become so, and the hybrid hasn't tested any other charge. The valence-band top is the perfect cell's highest level, moved by r²SCAN's step from its k-point to the true top, and the gap of 6.0 eV is HSE06's by our DFT code.", "As the Fermi level rises through the gap, the defect's charge goes from +1 to −1. (+1/−1) lies 4.36 eV above the valence-band top and 1.64 eV below the conduction-band bottom. It takes more than one electron at once (negative U), and there the charge 0 lies 0.82 eV higher.", "Counting from the valence-band top, the study from r²SCAN's energies, in the same gap, has (+1/−1) at 4.26 eV.", "At a charge of +1, it has 1 O at 1.00 Å. At a charge of −1, it has 1 Si at 1.58 Å.", "HSE06 often makes so wide a gap too narrow, by a few tenths of an eV or, in the widest, by over 2 eV, so levels may lie further from one edge or both than is given, and one just inside the true gap may be missed."]}, "run_times": {"this_property": ["Our DFT code, r²SCAN single point (28 atoms, 48 k-points): 13 s on 4 vCPUs (AMD EPYC).", "Our DFT code, HSE06 single point with band energies (28 atoms, 18 k-points, bands at 1 k-point): 77 s on 16 vCPUs (AMD EPYC).", "Our DFT code, r²SCAN single point with band energies (28 atoms, 75 k-points, bands at 4 k-points): 19 s on 4 vCPUs (AMD EPYC).", "Our DFT code, r²SCAN DFPT Γ-point phonons, permittivity and Born charges with their ground state (28 atoms, 48 k-points, further k-points of its own for the field's response): 85 s on 16 vCPUs (AMD EPYC).", "pydefect, finite-size charge corrections, 14 runs: 2 to 3 s each on 4 vCPUs, summing to 31 s.", "Its runs, timed or not, include those on the perfect crystal, and the semilocal search for the defect's structures."]}}